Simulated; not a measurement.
{"formula": "Cs8PaO6", "space_group": "R-3", "property": "relaxed structure and formation energy", "method": {"name": "r²SCAN+rVV10", "program": "dft", "known_error": "On compounds of Pa to Cm in our tests, with or without rVV10, it missed over 50 measured formation enthalpies by 0.07 to 0.08 eV per atom and 147 volumes by 2.2% on average. Its competing phases and elements may have used any of our builds. Put on one zero, their energies agreed within 0.13 meV per atom in nine of ten, but about one magnetic run in fifty ended in another state."}, "notes": ["A learned potential took the relaxation's first steps, and DFT finished it. No distortion of lower symmetry was looked for, except any that an order of spins or orbitals brings, so the crystal may be unstable against one.", "The values with spin–orbit coupling rest on a further run, with no atom moved and the spins started along c. All the others leave it out. With Pa to Cm we haven't tested the coupling's effect on the formation energy against measurement, and it can differ much between functionals and between programs.", "The hull is built from a list of measured and predicted phases of these elements, in the same method. Most of those were relaxed by a learned potential and then loosely by DFT, which in a few left the potential's cell as it was.", "In our tests the cohesive energies of Th to Cm missed by up to 1 eV per atom.", "The states at the Fermi level are averaged over about 0.1 eV.", "A label such as Cs1 counts that element's sites, in the structure's order.", "The formation energy is relative to bcc Cs, tetragonal Pa and O₂ molecules.", "Our list of phases has no other structure of this formula, so none was compared.", "Few compounds of Pa have been made, so a missing competing phase is likelier than usual.", "Protactinium has no stable isotope, so this crystal is radioactive."], "caution": "Some of these results are doubtful; see the notes after them.", "structure": {"cell": {"a": 7.16, "c": 35.185}, "sites": [["Cs", "6c", 0, 0, 0.3333], ["Cs", "18f", 0, 0.3432, 0.9155], ["Pa", "3a", 0, 0, 0], ["O", "18f", 0.0002, 0.7531, 0.9619]], "relaxed_in": "r²SCAN+rVV10", "before_relaxation": {"source": "a guess, made by putting other elements into another crystal's structure, and relaxing or resizing it with learned potentials", "space_group": "R-3", "cell": {"a": 7.366, "c": 35.602}, "sites": [["Cs", "6c", 0, 0, 0.3334], ["Cs", "18f", 0.0001, 0.3389, 0.9169], ["Pa", "3a", 0, 0, 0], ["O", "18f", 0.0001, 0.7573, 0.9627]]}}, "values": {"formation_energy_eV_per_atom": -1.936, "energy_above_hull_meV_per_atom": 0, "cohesive_energy_eV_per_atom": 3.95, "band_gap_eV": 0.0, "states_at_fermi_level_per_eV_per_atom": 0.13, "unenhanced_sommerfeld_coefficient_mJ_per_K2_per_mol_of_atoms": 0.31, "density_g_per_cm3": 4.43, "volume_Å3_per_atom": 34.71, "magnetic_order": "ferromagnetic", "kind_of_order_is_decided_in_this_method": false, "net_moment_μB_per_formula_unit": 0.71, "formation_energy_with_spin_orbit_eV_per_atom": -1.944, "band_gap_with_spin_orbit_eV": 0.0, "states_at_fermi_level_with_spin_orbit_per_eV_per_atom": 0.13, "dimensions_of_bonding": 2, "is_polar": false, "nearest_neighbours_Å": {"Pa–O": 2.22, "Cs–O": 2.74}, "neighbours": {"Cs1": "6 O at 3.06 Å", "Cs2": "3 O (2 at 2.74 and 1 at 3.36 Å, the nearest two 68° apart) [CsO₃, with angles of 68 and 102°]", "Pa": "6 O at 2.22 Å [PaO₆ octahedron]", "O": "1 Pa at 2.22 Å and 5 Cs (2 at 2.74, 2 at 3.06 and 1 at 3.36 Å)"}, "shortest_distances_of_other_pairs_Å": {"Cs–Cs": 3.79, "Cs–Pa": 3.86}, "lowest_mixture_of_other_formulas": [{"formula": "Cs5PaO5", "space_group": "C2/c", "share_of_atoms": 0.489, "formation_energy_eV_per_atom": -2.261, "structure_is_by_analogy": true}, {"formula": "Cs12PaO7", "space_group": "R-3", "share_of_atoms": 0.444, "formation_energy_eV_per_atom": -1.625, "structure_is_by_analogy": true}, {"formula": "Cs2O", "space_group": "R-3m", "share_of_atoms": 0.067, "formation_energy_eV_per_atom": -1.195, "structure_is_from": "the Materials Project"}], "energy_above_that_mixture_meV_per_atom": -28}, "notes_on_the_results": {"notes": ["The strongest bonds, judged by their lengths, form layers, and the shortest contact between those is Cs–Cs at 6.24 Å.", "The relaxed crystal is itself among the listed phases, one built by analogy with a form of Rb₈PaO₆.", "The magnetic order is undecided, since no order with opposed spins was tried. DFT often gives a metal weak moments that the real one lacks, so this one's may not be real.", "Its Fermi level lies about 1.0 eV above a gap of about 0.4 eV, with 1 electron between them for every 15 atoms. r²SCAN puts the filled 5f levels of protactinium too high and the empty ones too low, which can close a gap, and then makes its magnetic order unreliable. Such salts are usually insulators, so the real crystal may well have a gap."]}, "run_times": {"relaxation_and_ground_state": ["The learned potential PET-MAD, first guess at the structure, which DFT may not use (15 atoms): 12 s on 4 vCPUs (AMD EPYC).", "r²SCAN+rVV10 single point (15 atoms, 25 k-points, spin-polarised): 34 s on 4 vCPUs (Intel Xeon).", "r²SCAN+rVV10 single point, 3 runs (15 atoms, 108 k-points, light settings): from 5 s to 11 s (spin-polarised) on 16 vCPUs (AMD EPYC), summing to 24 s.", "r²SCAN+rVV10 relaxation, 2 runs (15 atoms, spin-polarised): 22 s (196 k-points, 2 steps) and 33 s (81 k-points, 7 steps) on 16 vCPUs (AMD EPYC).", "r²SCAN+rVV10 single point with band energies, 2 runs (15 atoms, 196 k-points, spin-polarised): 37 s (bands at 98 k-points) and 58 s (bands at 13 k-points) on 16 vCPUs.", "r²SCAN+rVV10 single point with density of states (15 atoms, 32 k-points, 256-point k-mesh for the density of states, spin-polarised): 12 s on 16 vCPUs (AMD EPYC).", "r²SCAN+rVV10+SOC single point with density of states (15 atoms, 32 k-points, 256-point k-mesh for the density of states): 42 s on 16 vCPUs (AMD EPYC).", "Together these used 64 vCPU-minutes."]}}